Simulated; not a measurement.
{"formula": "Ta3Nb4Au2", "space_group": "C2/m", "property": "plasma frequency and Fermi velocity", "method": {"name": "r²SCAN", "program": "The DFT code and BoltzTraP2 26.3.1", "known_error": "In our tests on 28 metals, its plasma frequencies missed the measured ones by 13% in the median and were mostly too high, most of all in the magnets Fe and FeSn, at 1.7 and 2.6 times the measured."}, "notes": ["BoltzTraP2 interpolated the bands from 2999 irreducible k-points. The sums over the Fermi surface are at 300 K, without spin–orbit coupling. The plasma frequency is Drude's, unscreened. All electrons are taken to have one mean free path λ, which isn't calculated. Correlations that make electrons heavier are left out."], "structure": {"cell": {"a": 10.061, "b": 3.503, "c": 9.582, "beta": 108.28}, "sites": [["Ta", "2a", 0, 0, 0], ["Ta", "4i", 0.3389, 0, 0.4499], ["Nb", "4i", 0.0036, 0, 0.6689], ["Nb", "4i", 0.339, 0, 0.1042], ["Au", "4i", 0.3268, 0, 0.7729]], "relaxed_in": "r²SCAN", "starting_structure": "a calculated one from the Alexandria database"}, "values": {"plasma_frequency_eV": 3.64, "rms_fermi_velocity_1e5_m_per_s": 3.29, "resistivity_times_mean_free_path_1e-16_ohm_m2": 13.3, "lowest_plasma_frequency_eV": 3.19, "highest_plasma_frequency_eV": 4.3, "resistivity_times_mean_free_path_along_best_axis_1e-16_ohm_m2": 9.84, "resistivity_times_mean_free_path_along_worst_axis_1e-16_ohm_m2": 16.8}, "ground_state": {"method": "r²SCAN", "program": "dft", "energy_above_hull_meV_per_atom": 94, "magnetic_order": "none"}, "notes_on_the_results": {"notes": ["The plasma frequency is 4.30 eV along b, 3.35 at 9° from a and 3.19 at 9° from the normal to the ab plane, with a root mean square of 3.64. On their own k-mesh, these sums have 0.83 states per eV and atom at the Fermi level.", "The resistivity times λ is 9.84 × 10⁻¹⁶ Ω m² along b, 15.6 at 4° from [10−1] and 16.8 at 7° from [101], with a harmonic mean of 13.3."]}, "run_times": {"this_property": ["r²SCAN single point with band energies, 8 runs (9 atoms, 288 k-points): from 10 s (bands at 320 k-points) to 43 s (bands at 1,500 k-points) on 16 vCPUs, summing to 2.5 min.", "BoltzTraP2, band interpolation and Boltzmann transport, 4 runs (9 atoms, 9 bands): from 4 s (132 irreducible k-points) to 48 s (2,999 irreducible k-points) on 4 vCPUs (AMD EPYC), summing to 62 s.", "Together these used 44 vCPU-minutes."]}}